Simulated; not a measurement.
{"formula": "C9H13F6N2O2PRu", "space_group": "P1", "property": "Bader charges", "method": {"name": "r²SCAN+rVV10, with Bader's analysis of the density", "program": "our DFT code", "known_error": "In our tests on over 100 crystals, our DFT code's and VASP's mean charges of an element differed by 0.01 e in the median, and by about 0.3 e at most, in perchlorates, where our DFT code's match a calculation with all the electrons."}, "notes": ["Sites are numbered by element in the order of the structure's list, and are given only where an element's atoms differ by 0.05 e or more.", "A Bader charge is not an oxidation state: in a salt it's usually smaller, and in an alloy it also counts how the atoms share the space.", "Our own script averages the atoms' charges, and gives any maximum of the density on a bond between two like atoms of a non-metal or metalloid to those atoms.", "The remaining notes are on the crystal's structure and ground state.", "In a crystal of molecules, the gap in r²SCAN+rVV10 was typically 35 to 45% narrower than by G₀W₀ in our tests."], "caution": "The crystal's structure or ground state is in some doubt; see the notes after the results.", "values": {"mean_charges_e": {"N": -1.11, "H": 0.22, "Ru": 1.08, "C": 0.19, "P": 3.99, "O": -1.22, "F": -0.83}, "charges_of_unlike_sites_e": {"H1": 0.46, "H2": 0.12, "H3": 0.45, "H4": 0.12, "H5": 0.13, "H6": 0.06, "H7": 0.09, "H8": 0.09, "H9": 0.11, "H10": 0.45, "H11": 0.12, "H12": 0.08, "H13": 0.11, "H14": 0.45, "H15": 0.13, "H16": 0.14, "H17": 0.45, "H18": 0.07, "H19": 0.13, "H20": 0.47, "H21": 0.47, "H22": 0.14, "H23": 0.46, "H24": 0.07, "H25": 0.12, "H26": 0.14, "C1": -0.11, "C2": -0.11, "C3": -0.1, "C4": 0.32, "C5": 0.32, "C6": 1.7, "C7": 1.71, "C8": 0.33, "C9": -0.1, "C10": 0.31, "C11": -0.11, "C12": -0.11, "C13": -0.1, "C14": -0.11, "C15": -0.09, "C16": -0.1, "C17": -0.09, "C18": -0.09, "O1": -1.26, "O2": -1.19, "O3": -1.2, "O4": -1.26}, "mean_basin_volumes_Å3": {"N": 11.9, "H": 5.1, "Ru": 14.3, "C": 9.1, "P": 2.1, "O": 16.4, "F": 14.6}}, "structure": {"cell": {"a": 6.266, "b": 9.165, "c": 11.614, "alpha": 99.1, "beta": 103.52, "gamma": 95.35}, "sites": [["N", "1a", -0.0075, -0.0011, 0.0054], ["N", "1a", 0.0319, 0.7561, 0.8526], ["N", "1a", 0.6157, 0.4923, 0.2863], ["N", "1a", 0.7361, 0.2767, 0.139], ["H", "1a", 0.0411, 0.1096, 0.0432], ["H", "1a", 0.1196, 0.949, 0.5877], ["H", "1a", 0.1627, 0.7275, 0.8203], ["H", "1a", 0.1625, 0.2631, 0.36], ["H", "1a", 0.2162, 0.2022, 0.7204], ["H", "1a", 0.1934, 0.6713, 1.0061], ["H", "1a", 0.1996, 0.914, 0.1485], ["H", "1a", 0.4255, 0.5601, 0.1291], ["H", "1a", 0.463, 0.1566, 0.485], ["H", "1a", 0.5225, 0.5369, 0.3403], ["H", "1a", 0.5185, 0.8825, 0.7071], ["H", "1a", 0.5615, 0.3678, -0.0088], ["H", "1a", 0.6148, 0.1344, 0.836], ["H", "1a", 0.6553, 0.1757, 0.0905], ["H", "1a", 0.7024, 0.3996, 0.5689], ["H", "1a", 0.5721, 0.9653, 0.3372], ["H", "1a", 0.7532, 0.5678, 0.3003], ["H", "1a", 0.7857, 0.4883, 0.0944], ["H", "1a", 0.7767, 0.7884, 0.587], ["H", "1a", 0.8423, 0.9658, 0.0212], ["H", "1a", 0.8978, 0.2802, 0.135], ["H", "1a", 0.9611, 0.3003, 0.8385], ["H", "1a", 0.8986, 0.6817, 0.8041], ["H", "1a", 0.9207, 0.7118, 0.0028], ["H", "1a", 0.9205, 0.0165, 0.2776], ["H", "1a", 1.0523, 0.4539, 0.5042], ["Ru", "1a", 0.687, 0.2767, 0.3145], ["Ru", "1a", 0.9951, 0.9783, 0.8222], ["C", "1a", 0.0055, -0.0071, 0.6367], ["C", "1a", 0.0196, 0.2361, 0.3939], ["C", "1a", 0.0577, 0.1371, 0.7104], ["C", "1a", 0.0762, 0.7491, 0.9827], ["C", "1a", 0.1639, 0.9073, 0.0514], ["C", "1a", 0.3062, 0.336, 0.1438], ["C", "1a", 0.3715, 0.9618, 0.0144], ["C", "1a", 0.4905, 0.4623, 0.1584], ["C", "1a", 0.6213, 0.1763, 0.4638], ["C", "1a", 0.6473, 0.4024, 0.0861], ["C", "1a", 0.6621, 0.9554, 0.7037], ["C", "1a", 0.7179, 0.0999, 0.7763], ["C", "1a", 0.6836, 0.0666, 0.3804], ["C", "1a", 0.7567, 0.3139, 0.5113], ["C", "1a", 0.8093, 0.9025, 0.6353], ["C", "1a", 0.9137, 0.1933, 0.7785], ["C", "1a", 0.8819, 0.0962, 0.3464], ["C", "1a", 0.9562, 0.3445, 0.4749], ["P", "1a", 0.1829, 0.721, 0.3562], ["P", "1a", 0.4623, 0.5357, 0.7592], ["O", "1a", 0.1289, 0.3239, 0.0668], ["O", "1a", 0.3311, 0.0114, 0.9146], ["O", "1a", 0.3555, 0.2394, 0.2118], ["O", "1a", 0.5596, 0.9559, 0.075], ["F", "1a", 0.0225, 0.6973, 0.4443], ["F", "1a", 0.1294, 0.5435, 0.2983], ["F", "1a", 0.2364, 0.8965, 0.4126], ["F", "1a", 0.2538, 0.6011, 0.6834], ["F", "1a", 0.3076, 0.4676, 0.8364], ["F", "1a", 0.3411, 0.7435, 0.2667], ["F", "1a", 0.3912, 0.6878, 0.4553], ["F", "1a", 0.4036, 0.3825, 0.6615], ["F", "1a", 0.5223, 0.6907, 0.8569], ["F", "1a", 0.6186, 0.605, 0.682], ["F", "1a", 0.6743, 0.474, 0.8351], ["F", "1a", 0.9722, 0.7498, 0.2549]], "relaxed_in": "r²SCAN+rVV10", "starting_structure": "a measured one from the Crystallography Open Database"}, "ground_state": {"method": "r²SCAN+rVV10", "program": "our DFT code", "energy_above_hull_meV_per_atom": 150, "magnetic_order": "none"}, "notes_on_the_results": {"notes": ["The basins leave out 3% of the cell, where the density is under 0.001 electrons per bohr³.", "The remaining notes are on the crystal's structure and ground state.", "The crystal's relaxation moved far from the starting structure.", "Its volume ends 6% smaller than in the measured structure from which it began. The calculation leaves out thermal and zero-point expansion."]}, "run_times": {"this_property": ["Our DFT code, r²SCAN+rVV10 single point with Bader charges (68 atoms, 72 k-points): 63 s on 16 vCPUs (AMD EPYC)."]}}